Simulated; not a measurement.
{"formula": "Cs3Ca2Br3Cl4", "space_group": "Immm", "property": "band gap", "method": {"name": "HSE06, without phonons or spin–orbit coupling, but for the values that name the coupling", "program": "dft"}, "notes": ["Coordinates of k are in the reciprocal axes of the conventional cell."], "structure": {"cell": {"a": 5.35, "b": 5.63, "c": 28.39}, "sites": [["Cs", "2a", 0, 0, 0], ["Cs", "4i", 0, 0, 0.1845], ["Ca", "4i", 0, 0, 0.3982], ["Br", "2c", 0.5, 0.5, 0], ["Br", "4j", 0.5, 0, 0.0957], ["Cl", "4i", 0, 0, 0.304], ["Cl", "4j", 0.5, 0, 0.4005]], "relaxed_in": "r²SCAN+rVV10", "starting_structure": "a calculated one from the Alexandria database"}, "values": {"band_gap_eV": 5.91, "gap_type": "indirect", "valence_top_at": "zone-boundary point k = (0.5, 0.5, 0)", "conduction_bottom_at": "Γ", "least_direct_gap_eV": 6.1, "least_direct_gap_at": "Γ", "band_gap_with_spin_orbit_eV": 5.84}, "ground_state": {"method": "r²SCAN+rVV10", "program": "dft", "energy_above_hull_meV_per_atom": 31, "band_gap_eV": 5.26, "magnetic_order": "none"}, "notes_on_the_results": {"notes": ["The gap with spin–orbit coupling is HSE06's, less the 0.07 eV that the coupling takes from the gap in r²SCAN on this structure."], "on_the_method": {"known_error": "In our tests on ten ionic halides to which it gave 4 to 6 eV, HSE06 was 1.1 to 2.6 eV narrower than the measured band gap."}}, "run_times": {"this_property": ["HSE06 single point with band energies (12 atoms, 25 k-points, bands at 5 k-points): 24 s on 16 vCPUs (Intel Xeon).", "r²SCAN single point, 2 runs (12 atoms): 19 s (25 k-points) and 34 s (96 k-points) on 4 vCPUs (Intel Xeon).", "r²SCAN single point with band energies (12 atoms, 25 k-points, bands at 47 k-points): 12 s on 16 vCPUs (Intel Xeon).", "r²SCAN single point with band energies (12 atoms, 25 k-points, bands at 15 k-points): 21 s on 4 vCPUs (Intel Xeon).", "r²SCAN+SOC single point with band energies (12 atoms, 25 k-points, with a search for the band edges over many further k-points): 25 s on 16 vCPUs (Intel Xeon).", "Together these used 21 vCPU-minutes.", "Of these, the runs added for a study of the band edges with spin–orbit coupling (methods run: r²SCAN, r²SCAN+SOC) used 15 vCPU-minutes.", "A calculation may also rest on runs that weren't added for it."]}}